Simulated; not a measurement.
{"formula": "K3NaPt2O6", "space_group": "C2/m", "property": "orbital make-up of the electronic states", "method": {"name": "r²SCAN, with Löwdin's projections of the states", "program": "our DFT code", "known_error": "In our tests on 61 crystals, our DFT code and VASP agreed within 0.05 eV on a centre and 1 point on a share nine times in ten, but another choice of orbitals often changes a share by 10 to 60% of itself, and typically moves a centre by 0.1 eV, or by 0.3 for an early metal's d and 0.7 for a metal's p."}, "notes": ["Our DFT code projects the states on free atoms' orbitals, made orthogonal by Löwdin's method, and our own script averages over energy, so counts and shares are approximate.", "A shell's centre is the mean energy of the middle 80% of its filled states, over all its element's atoms, and its marks are the means around their 10% and 90% points. Its count includes its share of the bonds, so a formally empty shell has one too.", "What a shell has below the lowest energy that is counted, as in the 2s bands of N, O and F, is left out, so its count can be short.", "Energies are from the valence-band top, and states are counted down to −12 eV, or −17 for K 3p. A shell may have gaps between its marks, so its centre is a mean and needn't be a level. Weight in a distant band can pull a mark far out, and the centre too.", "The shares of the highest filled and the lowest empty state are means over any states that are degenerate with them. Those within 0.3 eV can differ, since a flatter band nearby can outweigh that state.", "The rest of the states lies in shells that aren't named, such as most elements' outer s, or in no orbital, as between the atoms. Most metals' empty p shells aren't projected on, so their neighbours' counts and shares take in part of that weight.", "These states are calculated without spin–orbit coupling, which would split Pt 5d.", "The remaining notes are on the crystal's structure and ground state.", "In our tests on compounds of Rh, Ir, Pd, Pt or Au with oxygen or a halogen, the gap in r²SCAN was typically 30 to 50% narrower than HSE06's, which may itself be too wide."], "values": {"filled_shells": {"K 3p": {"electrons_per_atom": 5.9, "centre_eV": -13.46, "lower_mark_eV": -14.1, "upper_mark_eV": -13.1}, "Pt 5d": {"electrons_per_atom": 7.7, "centre_eV": -3.61, "lower_mark_eV": -6.2, "upper_mark_eV": -0.5}, "O 2p": {"electrons_per_atom": 5.0, "centre_eV": -3.16, "lower_mark_eV": -5.9, "upper_mark_eV": -0.7}}, "shares_within_0.3_eV_of_the_valence_band_top_percent": {"O 2p": 58, "Pt 5d": 39, "the rest": 3}, "shares_within_0.3_eV_of_the_conduction_band_bottom_percent": {"Pt 5d": 49, "O 2p": 39, "the rest": 12}, "shares_of_the_highest_filled_state_percent": {"O 2p": 62, "Pt 5d": 37, "the rest": 2}, "shares_of_the_lowest_empty_state_percent": {"Pt 5d": 50, "O 2p": 36, "the rest": 15}}, "structure": {"cell": {"a": 5.593, "b": 9.688, "c": 6.127, "beta": 107.83}, "sites": [["K", "2a", 0, 0, 0], ["K", "4g", 0, 0.3412, 0], ["Na", "2d", 0, 0.5, 0.5], ["Pt", "4h", 0, 0.1668, 0.5], ["O", "4i", 0.2001, 0, 0.6765], ["O", "8j", 0.2404, 0.3198, 0.6792]], "relaxed_in": "r²SCAN", "starting_structure": "a calculated one from the Open Quantum Materials Database"}, "ground_state": {"method": "r²SCAN", "program": "our DFT code", "energy_above_hull_meV_per_atom": 15, "magnetic_order": "none"}, "notes_on_the_results": {"notes": ["The highest energy at which K 3p holds most of the states is −12.97 eV, and the next band begins 6.55 eV above that."]}, "run_times": {"this_property": ["Our DFT code, r²SCAN single point with density of states (12 atoms, 180 k-points, 1,440-point k-mesh for the density of states): 29 s on 16 vCPUs (Intel Xeon)."]}}